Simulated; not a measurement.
{"formula": "Cd4B6O13", "space_group": "I-43m", "property": "Bader charges", "method": {"name": "r²SCAN, with Bader's analysis of the density", "program": "our DFT code", "known_error": "In our tests on over 100 crystals, our DFT code's and VASP's mean charges of an element differed by 0.01 e in the median, and by about 0.3 e at most, in perchlorates, where our DFT code's match a calculation with all the electrons."}, "notes": ["Sites are numbered by element in the order of the structure's list, and are given only where an element's atoms differ by 0.05 e or more.", "A Bader charge is not an oxidation state: in a salt it's usually smaller, and in an alloy it also counts how the atoms share the space.", "Our own script averages the atoms' charges, and gives any maximum of the density on a bond between two like atoms of a non-metal or metalloid to those atoms.", "The remaining notes are on the crystal's structure and ground state.", "The gap in r²SCAN is typically 20 to 30% too narrow, by our tests."], "structure": {"cell": {"a": 7.806}, "sites": [["Cd", "8c", 0.1586, 0.1586, 0.1586], ["B", "12d", 0.25, 0.5, 0], ["O", "2a", 0, 0, 0], ["O", "24g", 0.1462, 0.1462, 0.4387]], "relaxed_in": "r²SCAN", "starting_structure": "a calculated one from the Materials Project"}, "values": {"mean_charges_e": {"Cd": 1.34, "B": 2.45, "O": -1.54}, "charges_of_unlike_sites_e": {"O1": -1.2, "O2": -1.57}, "mean_basin_volumes_Å3": {"Cd": 16.1, "B": 1.2, "O": 12.8}}, "ground_state": {"method": "r²SCAN", "program": "our DFT code", "energy_above_hull_meV_per_atom": 24, "magnetic_order": "none"}, "run_times": {"this_property": ["Our DFT code, r²SCAN single point with Bader charges (23 atoms, 6×6×6 k-mesh): 68 s on 4 vCPUs (Intel Xeon)."]}}